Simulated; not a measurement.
{"material": "amorphous SiO₂/largely crystalline HfO₂ with an oxide layer of 75% In and 25% V", "family": "dipole layers between amorphous silica and largely crystalline hafnia", "design": {"dopant": "In", "codopant": "V", "share": 25}, "added_cations_1e14_per_cm2": {"In": 5.44, "V": 1.81}, "method": "Learned potentials made this structure. NEP89 quenched the two films, and PET-MAD relaxed them, and then, with every mass set to 25 u, melted the middle of the stack at 5000 K, held it at 3200 K for 4.5 ps, cooled it to 1400 K in 9 ps and then to 100 K, and relaxed it. r²SCAN at 500 eV (PAW, Γ point, dipole correction) then relaxed it for up to 12 steps, towards 0.12 eV/Å. Atoms tagged 0 stayed where the potentials put them, and those tagged 2 moved as one body. The undoped stacks' and crystalline oxides' values were calculated beforehand in the DFT code, with the same PAW files. A threshold shift is the vacuum step of a blank, which is the same stack with a layer of HfO₂, less this stack's.", "check_against_measurements": "This method missed its check: for six elements, differences between mean shifts were 0.32 V off, where 0.25 was allowed and predicting no change gives 0.44. That supports a large change's direction, and not its size. The other quantities are unchecked. No measured shift was compared for In. No measured shift was compared for V.", "limits": "There is no silicon channel, gate metal or fixed charge, and the layer was put at the interface by hand. The potentials have no explicit long-range electrostatics. PET-MAD's energies favour large dipoles more than r²SCAN's do, so it probably exaggerates differences between layers. The slab's free faces can set its gap. The melt's height is fixed by an assumed volume for each oxide, which the added thickness mostly repeats.", "note": "This is one small glass. Its step scatters from glass to glass by 0.6 to 1.2 V, depending on the layer, so only the mean of many is a prediction. A state's shares are as the DFT code divides it among the atoms, and another division would give other shares.", "zero_of_the_shifts": "The blank only adds HfO₂ to HfO₂, which should shift nothing, yet its vacuum step lies 0.26 ± 0.05 V from that of the stack with no layer, for an unknown cause. So the zero of these shifts is unsure by about that much, and those from the blank were mostly more negative than the measured ones. This layer's mean shift is negative from the blank and positive from the stack with no layer, so the calculation doesn't show which way it moves a threshold.", "threshold_shift_of_all_cells_V": {"mean": -0.093, "standard_error": 0.066, "cells": 123, "mean_from_the_stack_with_no_layer": 0.174}, "r2SCAN": {"vacuum_step_hafnia_less_silica_eV": -1.35, "slab_gap_eV": 2.248, "highest_filled_state_shares": {"Si": 0.0, "O": 0.94, "Hf": 0.02, "In": 0.02, "V": 0.01}, "lowest_empty_state_shares": {"Si": 0.0, "O": 0.25, "Hf": 0.03, "In": 0.0, "V": 0.71}, "threshold_shift_V": -0.042, "largest_force_left_eV_per_angstrom": 0.08, "dopants": {"In": {"effective_coordination_number": 4.42, "oxygen_bond_angstrom": 2.096, "share_of_its_oxygens_on_Si": 0.32, "share_of_its_oxygens_on_Hf": 0.59}, "V": {"effective_coordination_number": 4.16, "oxygen_bond_angstrom": 1.739, "share_of_its_oxygens_on_Si": 0.0, "share_of_its_oxygens_on_Hf": 0.67}}, "Si_O_Si_bridges": 45, "oxygens_on_one_Si": 6, "O_O_bonds": 0}, "structure_from_the_learned_potentials": {"cell_angstrom": [10.5, 10.5, 29.0], "elements": "Si O O O O O O O O O Si Si O Si O O O O O Si O O Si Si Si O O Si O O O O O Si Si Si Si O O O Si O Si O O Si O Si O O O O O O O Si Si O O Si O Si Si O O Si O O O O O Si Hf Hf O Hf Hf O O O Hf O Hf O O O O O O O O O O O Hf Hf O O O O O O O O O O O Hf O O O Hf O Hf Hf O Hf O O Hf O Hf Hf O O Hf O O Hf O O Hf Hf O Hf O O O Hf O Hf O O Hf O O In In V O O In O In In O O O O O In V O O O O", "tags": "0100100000001111101000011001101000111101010101101010101100100110000111101112121222122222222111221122211212211212121112121222111221112121111212211111111111111111111111", "positions_angstrom": [[1.001, 0.464, 6.167], [0.505, 0.704, 10.336], [0.733, 9.462, 5.54], [10.414, 1.648, 5.826], [2.388, 9.947, 11.902], [9.079, 9.995, 8.504], [3.467, 5.588, 7.379], [7.79, 6.24, 5.179], [2.524, 7.428, 5.554], [0.857, 7.606, 7.492], [3.625, 1.691, 6.631], [9.263, 5.832, 5.762], [8.828, 2.178, 12.911], [3.993, 9.951, 11.572], [6.382, 2.719, 12.169], [8.318, 4.531, 11.968], [6.683, 6.582, 11.605], [1.061, 4.887, 7.729], [0.712, 7.38, 12.141], [0.24, 6.236, 8.122], [2.949, 3.075, 7.118], [9.174, 3.035, 7.859], [0.988, 7.881, 5.89], [7.948, 5.725, 10.944], [2.908, 4.498, 11.196], [4.939, 6.402, 5.231], [7.831, 2.153, 5.801], [1.56, 3.201, 13.403], [0.508, 6.239, 9.7], [4.55, 7.909, 7.311], [5.074, 1.961, 9.963], [6.599, 3.22, 7.859], [0.977, 0.293, 7.773], [2.572, 4.368, 7.992], [7.948, 2.943, 11.814], [0.128, 10.191, 9.081], [0.027, 7.402, 10.721], [7.154, 9.057, 10.393], [10.41, 6.859, 5.169], [4.858, 8.53, 11.942], [3.802, 6.824, 6.346], [8.095, 2.502, 10.215], [9.294, 2.764, 6.235], [7.785, 4.924, 9.505], [5.089, 1.95, 5.963], [6.073, 7.91, 10.895], [2.752, 4.187, 9.595], [7.906, 3.385, 8.836], [1.282, 1.761, 12.691], [3.947, 0.714, 7.864], [4.627, 0.766, 12.257], [9.305, 6.053, 7.386], [10.375, 10.11, 12.757], [6.349, 5.993, 7.341], [3.496, 5.956, 11.47], [4.993, 2.213, 11.567], [7.565, 9.588, 8.835], [6.233, 4.165, 5.404], [0.317, 8.778, 9.875], [6.339, 5.727, 5.734], [6.504, 0.295, 8.609], [4.986, 0.623, 9.072], [1.01, 0.416, 11.867], [2.498, 0.951, 5.719], [7.126, 8.416, 7.816], [6.422, 2.822, 6.272], [9.533, 4.225, 5.51], [8.958, 6.985, 10.831], [5.442, 7.266, 9.569], [3.882, 3.325, 11.776], [4.299, 9.967, 9.988], [5.906, 7.376, 8.046], [2.039, 3.208, 19.587], [5.947, 9.746, 16.026], [6.402, 3.431, 15.573], [8.87, 7.018, 23.402], [3.744, 5.762, 18.286], [1.867, 8.272, 21.818], [3.779, 7.296, 19.58], [1.87, 0.297, 22.012], [3.619, 9.684, 22.301], [5.369, 8.272, 21.82], [5.83, 2.142, 19.978], [0.122, 5.868, 23.825], [3.619, 3.061, 23.773], [8.87, 5.545, 22.016], [0.12, 8.308, 23.774], [5.368, 3.022, 21.816], [7.115, 3.06, 23.772], [7.119, 8.31, 23.777], [3.621, 0.621, 23.826], [1.963, 1.801, 17.648], [3.404, 4.529, 20.028], [1.709, 4.468, 17.926], [3.62, 4.433, 22.301], [0.12, 9.683, 22.304], [4.724, 1.094, 16.571], [2.011, 9.649, 18.01], [0.12, 3.06, 23.77], [7.118, 0.621, 23.831], [1.87, 3.023, 21.816], [7.158, 9.17, 20.212], [9.835, 9.38, 17.645], [3.62, 5.87, 23.828], [2.651, 6.872, 17.096], [8.869, 8.272, 21.82], [5.371, 0.297, 22.012], [2.887, 8.572, 16.141], [5.567, 6.005, 17.598], [5.368, 5.547, 22.013], [9.161, 3.891, 17.739], [7.119, 9.683, 22.306], [1.368, 9.854, 15.53], [1.871, 7.017, 23.4], [5.272, 8.777, 19.568], [4.457, 8.992, 14.996], [6.485, 5.886, 15.782], [8.868, 0.296, 22.017], [6.17, 2.799, 18.102], [5.37, 1.768, 23.4], [7.13, 3.857, 20.19], [8.869, 1.768, 23.401], [5.369, 7.018, 23.402], [7.118, 5.871, 23.826], [5.462, 0.314, 19.125], [3.59, 0.46, 18.332], [2.32, 7.501, 14.458], [0.12, 0.62, 23.827], [1.871, 1.77, 23.399], [0.759, 6.822, 19.379], [0.1, 9.539, 20.188], [1.774, 8.38, 19.71], [7.118, 4.434, 22.301], [9.708, 1.448, 15.757], [0.12, 4.434, 22.3], [7.674, 1.302, 19.931], [0.119, 3.954, 20.099], [6.984, 7.896, 15.846], [8.769, 10.096, 19.327], [1.872, 5.548, 22.01], [8.857, 2.959, 19.578], [3.616, 8.311, 23.771], [8.869, 3.022, 21.818], [0.445, 0.438, 17.035], [2.902, 3.103, 14.326], [9.389, 8.779, 15.072], [8.89, 0.453, 14.029], [2.103, 3.445, 16.145], [8.628, 8.369, 16.591], [1.587, 4.264, 12.166], [0.506, 3.654, 14.643], [9.037, 3.46, 15.513], [9.074, 6.921, 17.257], [0.62, 8.457, 13.857], [3.84, 6.847, 13.235], [7.056, 0.148, 14.752], [4.509, 9.101, 17.602], [4.031, 3.896, 16.962], [7.48, 9.52, 17.597], [3.662, 1.969, 19.685], [10.342, 5.488, 18.268], [5.326, 2.791, 16.658], [3.514, 9.708, 20.171], [8.251, 5.248, 15.204], [5.168, 5.999, 14.44], [9.87, 1.302, 18.717]]}, "structure_after_r2SCAN": {"cell_angstrom": [10.5, 10.5, 29.0], "elements": "Si O O O O O O O O O Si Si O Si O O O O O Si O O Si Si Si O O Si O O O O O Si Si Si Si O O O Si O Si O O Si O Si O O O O O O O Si Si O O Si O Si Si O O Si O O O O O Si Hf Hf O Hf Hf O O O Hf O Hf O O O O O O O O O O O Hf Hf O O O O O O O O O O O Hf O O O Hf O Hf Hf O Hf O O Hf O Hf Hf O O Hf O O Hf O O Hf Hf O Hf O O O Hf O Hf O O Hf O O In In V O O In O In In O O O O O In V O O O O", "tags": "0100100000001111101000011001101000111101010101101010101100100110000111101112121222122222222111221122211212211212121112121222111221112121111212211111111111111111111111", "positions_angstrom": [[1.001, 0.464, 6.167], [0.578, 0.675, 10.26], [0.733, 9.462, 5.54], [10.414, 1.648, 5.826], [2.451, 9.826, 11.833], [9.079, 9.995, 8.504], [3.467, 5.588, 7.379], [7.79, 6.24, 5.179], [2.524, 7.428, 5.554], [0.857, 7.606, 7.492], [3.625, 1.691, 6.631], [9.263, 5.832, 5.762], [8.954, 2.189, 12.942], [4.054, 9.925, 11.538], [6.502, 2.54, 12.188], [8.317, 4.513, 11.963], [6.697, 6.583, 11.625], [1.061, 4.887, 7.729], [0.682, 7.237, 12.07], [0.24, 6.236, 8.122], [2.949, 3.075, 7.118], [9.174, 3.035, 7.859], [0.988, 7.881, 5.89], [7.938, 5.702, 10.937], [3.062, 4.563, 11.146], [4.939, 6.402, 5.231], [7.831, 2.153, 5.801], [1.814, 3.076, 13.264], [0.495, 6.202, 9.687], [4.55, 7.909, 7.311], [5.099, 1.952, 9.952], [6.599, 3.22, 7.859], [0.977, 0.293, 7.773], [2.572, 4.368, 7.992], [8.028, 2.91, 11.817], [0.132, 10.16, 9.048], [-0.004, 7.37, 10.675], [7.204, 9.068, 10.39], [10.41, 6.859, 5.169], [4.964, 8.559, 11.915], [3.802, 6.824, 6.346], [8.16, 2.5, 10.211], [9.294, 2.764, 6.235], [7.751, 4.908, 9.507], [5.089, 1.95, 5.963], [6.136, 7.92, 10.884], [2.818, 4.191, 9.576], [7.906, 3.385, 8.836], [1.429, 1.687, 12.526], [3.947, 0.714, 7.864], [4.58, 0.788, 12.221], [9.305, 6.053, 7.386], [10.494, 10.009, 12.603], [6.349, 5.993, 7.341], [3.566, 6.051, 11.405], [5.073, 2.211, 11.555], [7.565, 9.588, 8.835], [6.233, 4.165, 5.404], [0.299, 8.752, 9.853], [6.339, 5.727, 5.734], [6.504, 0.295, 8.609], [4.993, 0.624, 9.059], [1.114, 0.336, 11.756], [2.498, 0.951, 5.719], [7.126, 8.416, 7.816], [6.422, 2.822, 6.272], [9.533, 4.225, 5.51], [8.921, 6.97, 10.753], [5.493, 7.264, 9.576], [4.152, 3.491, 11.713], [4.344, 9.946, 9.958], [5.906, 7.376, 8.046], [2.405, 2.829, 19.288], [6.191, 9.348, 15.71], [6.726, 3.051, 15.22], [9.255, 6.614, 23.051], [4.099, 5.396, 18.046], [2.252, 7.868, 21.467], [4.116, 6.918, 19.32], [2.255, -0.107, 21.662], [4.004, 9.28, 21.951], [5.754, 7.868, 21.469], [6.2, 1.742, 19.625], [0.507, 5.464, 23.475], [4.004, 2.657, 23.422], [9.254, 5.141, 21.665], [0.504, 7.904, 23.424], [5.753, 2.617, 21.466], [7.5, 2.656, 23.421], [7.504, 7.906, 23.426], [4.006, 0.217, 23.475], [2.285, 1.459, 17.378], [3.813, 4.122, 19.722], [2.106, 4.145, 17.692], [4.005, 4.029, 21.951], [0.504, 9.278, 21.953], [5.007, 0.706, 16.251], [2.314, 9.297, 17.703], [0.505, 2.655, 23.42], [7.503, 0.216, 23.48], [2.255, 2.618, 21.466], [7.527, 8.782, 19.86], [10.137, 9.066, 17.332], [4.005, 5.466, 23.478], [2.95, 6.527, 16.902], [9.254, 7.868, 21.469], [5.756, -0.108, 21.661], [3.128, 8.2, 15.927], [5.934, 5.734, 17.435], [5.753, 5.143, 21.662], [9.532, 3.534, 17.418], [7.504, 9.279, 21.955], [1.698, 9.611, 15.25], [2.256, 6.613, 23.049], [5.648, 8.375, 19.215], [4.707, 8.497, 14.691], [6.775, 5.548, 15.578], [9.253, -0.108, 21.666], [6.64, 2.32, 17.713], [5.755, 1.364, 23.049], [7.479, 3.478, 19.829], [9.254, 1.364, 23.051], [5.754, 6.614, 23.051], [7.503, 5.467, 23.475], [5.823, -0.088, 18.766], [3.926, 0.084, 18.034], [2.458, 7.17, 14.302], [0.505, 0.216, 23.476], [2.256, 1.365, 23.049], [1.06, 6.456, 19.089], [0.489, 9.172, 19.856], [2.137, 7.978, 19.371], [7.503, 4.029, 21.95], [9.961, 1.143, 15.508], [0.505, 4.029, 21.95], [8.029, 0.919, 19.628], [0.486, 3.567, 19.774], [7.251, 7.544, 15.536], [9.147, 9.724, 19.047], [2.257, 5.143, 21.659], [9.214, 2.593, 19.244], [4.0, 7.907, 23.421], [9.254, 2.618, 21.467], [0.725, 0.144, 16.74], [3.199, 2.838, 14.09], [9.595, 8.573, 14.818], [9.009, 0.261, 13.827], [2.493, 3.114, 15.944], [8.89, 8.051, 16.304], [1.777, 4.209, 12.111], [0.835, 3.468, 14.557], [9.32, 3.17, 15.152], [9.376, 6.613, 16.983], [0.889, 8.354, 13.684], [4.186, 6.759, 13.201], [7.16, -0.176, 14.379], [4.803, 8.717, 17.275], [4.46, 3.517, 16.738], [7.761, 9.193, 17.252], [4.037, 1.585, 19.365], [10.687, 5.148, 17.911], [5.703, 2.383, 16.327], [3.885, 9.323, 19.823], [8.531, 4.971, 14.971], [5.366, 5.605, 14.325], [10.235, 0.938, 18.449]]}, "run_times": ["melt and quench of 2 cells with the learned potential PET-MAD, 64 runs (166 atoms): 2,128 to 5,548 s each on 4 vCPUs (AMD EPYC, Intel Xeon).", "r²SCAN relaxation, 127 runs (166 atoms): 118 to 1,987 s each on 16 vCPUs (AMD EPYC, Intel Xeon).", "HSE06 single point, 4 runs (166 atoms): 522 to 996 s each on 16 vCPUs (AMD EPYC, Intel Xeon)."]}